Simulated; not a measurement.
{"formula": "Be2Ge2AsP3", "space_group": "C2", "property": "point defect", "of": {"defect": "V on Ge's site"}, "method": {"name": "r²SCAN supercell at one k-point, searched from several starting structures in PBEsol, corrected for its size, and set against HSE06's band edges", "program": "VASP 6.6.1, with our DFT code for the band edges and the permittivity, and pydefect 0.10.1 for the correction", "known_error": "Twenty-nine levels of Ti to Cu, nearly all in tetrahedral semiconductors, were 0.2 eV from measured ones on average, but both in gaps of over 3.5 eV were 0.8 too high; formation energies were 0.5 eV off for Schottky and Frenkel pairs, nearly all in halides, and a like calculation of neutral oxygen vacancies was 0.8 eV off."}, "notes": ["Charges from +1 to −3 were calculated, in a supercell of 48 atoms whose images lie 9.8 Å apart. There, at one mean-value k-point, away from Γ, VASP relaxed 26 defect structures with PBEsol, and then, with r²SCAN, the best at each charge that the defect held. A relaxation stops, often at its first step in the second functional, once it is predicted to gain under 4 meV more in the first or 8 meV in the second, and that gain is counted. One that runs out of steps may have up to 50 meV left. The size correction (after Kumagai and Oba) uses a static permittivity of 11.0 to 11.3 by axis.", "Where V has a partly filled d or f shell, its levels are less sure, since r²SCAN misplaces such a shell.", "Only the nearest neighbours are listed, so longer bonds may be left out."], "caution": "Some of these results are doubtful; see the notes after them.", "values": {"host_band_gap_eV": 1.48, "stable_charges": [0, -1], "transition_levels": [{"charges": "0/-1", "above_valence_band_eV": 0.63, "below_conduction_band_eV": 0.85}], "formation_energy_with_fermi_level_at_valence_band_top_eV": {"+1": 1.64, "0": 1.64, "-1": 2.27, "-2": 4.39}, "formation_energy_with_fermi_level_in_mid_gap_eV": 1.53, "growth_for_these_energies": {"favours_the_defect": "most", "chemical_potentials_from_elements_at_0_K_eV": {"V": -1.35, "Ge": -0.16}, "in_equilibrium_with": ["solid BeGeP₂ from the Materials Project", "solid Be₃P₂ (structure by analogy)", "solid BeP₂ from the Materials Project", "solid VP from the Materials Project"]}, "unpaired_electrons": {"0": 1, "-1": 2}, "capture_of_a_carrier": {"charge_before": 0, "captures": "electron", "zero_phonon_line_eV": 0.85, "relaxation_energy_eV": 0.12, "mean_phonon_energy_meV": 47, "huang_rhys_factor": 2.6, "classical_barrier_to_nonradiative_capture_eV": 1.08, "emission_peak_if_radiative_eV": 0.73, "emission_width_at_300_K_eV": 0.21}}, "structure": {"cell": {"a": 11.739, "b": 5.235, "c": 5.241, "beta": 116.47}, "sites": [["Be", "4c", 0.1283, 0, 0.87], ["Ge", "4c", 0.1265, 0.513, 0.3815], ["As", "2a", 0, 0.2265, 0], ["P", "2b", 0, 0.7838, 0.5], ["P", "4c", 0.2499, 0.2571, 0.7739]], "relaxed_in": "r²SCAN", "starting_structure": "a calculated one from the Open Quantum Materials Database"}, "ground_state": {"method": "r²SCAN", "program": "our DFT code", "energy_above_hull_meV_per_atom": 4, "magnetic_order": "none"}, "notes_on_the_results": {"notes": ["Aligned by the mean electrostatic potential, HSE06's valence-band top lies 0.26 eV below r²SCAN's, and its conduction-band bottom 0.17 eV above r²SCAN's, whose gap is 1.04 eV with the supercell's settings. Unless it is said below, a deep level stays put while those edges move, so its depth changes by that edge's shift.", "No positive state was found to be stable in the gap (though the crossing (+1/0) lies only 0.01 eV inside the valence band).", "At a charge of 0, with one unpaired electron and 78% of the atoms' spin on one V, it has 3 P at 2.32 Å and 1 As at 2.40 Å, where Ge had 3 P at 2.33 Å and 1 As at 2.41 Å. At a charge of −1, with two unpaired electrons and 86% of the atoms' spin on one V, it has 3 P at 2.36 Å and 1 As at 2.44 Å, where Ge had 3 P at 2.33 Å and 1 As at 2.41 Å.", "These energies put the crystal 4 meV per atom above its competing phases of other formulas, which is within the functional's error, so it is taken as level with them, which narrows the chemical potentials' range or fixes them.", "At a charge of 0 the defect can capture an electron from the conduction-band bottom, which frees 0.85 eV. The atoms then move, by 1.1 amu^½ Å in mass-weighted distance, and give 0.12 eV to phonons, so the emission peaks at 0.73 eV. Of that relaxation, 0.03 eV is the correction for the cell's size, mostly for the ions' polarisation beyond it. The motion and its forces are only those within the cell. By the forces that set off that motion, the phonons' mean energy is 47 meV, and so the Huang–Rhys factor is 2.6. That makes the band 0.18 eV wide at half its height in the cold, and 0.21 eV at 300 K. The two states' parabolas cross 1.1 eV up, which is the classical barrier to capture without light. Any error in HSE06's gap passes into these energies. Stiff modes rule the phonons' mean energy, so the Huang–Rhys factor is a lower bound. This isn't the light of a transition within V's own d or f shells, which wasn't calculated. In our tests in GaN, this method's emission peaks were 0.15 to 0.9 eV too low.", "With the Fermi level at the valence-band top, the formation energy is 7.08 eV at a charge of −3. By these runs that charge is never stable, and in a larger cell the defect may not keep it.", "The remaining notes are on the crystal's structure and ground state.", "At its size, the gap in r²SCAN is typically 20 to 40% too narrow, by our tests, and can be under half the real one."]}, "run_times": {"this_property": ["Our DFT code, r²SCAN single point, 2 runs (8 atoms): 6 s (72 k-points) and 11 s (245 k-points) on 4 vCPUs (AMD EPYC).", "Our DFT code, HSE06 single point with band energies (8 atoms, 5×5×5 k-mesh, bands at 3 k-points): 60 s on 16 vCPUs (AMD EPYC).", "Our DFT code, r²SCAN single point with band energies (8 atoms, 128 k-points, bands at 4 k-points): 6 s on 4 vCPUs (AMD EPYC 9R45).", "Our DFT code, r²SCAN DFPT Γ-point phonons, permittivity and Born charges with their ground state (8 atoms, 147 k-points, 9×9×9 k-mesh for the density and further k-points of its own for the field's response): 51 s on 16 vCPUs (AMD EPYC).", "pydefect, finite-size charge corrections, 31 runs: 2 to 4 s each on 4 vCPUs, summing to 86 s.", "Its runs, timed or not, include those on the perfect crystal, and any on an element, but not those behind its hull of competing phases."]}}